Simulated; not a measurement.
{"formula": "CdIn2GeAs4", "space_group": "I-42m", "property": "point defect", "of": {"defect": "Mg on In's site"}, "method": {"name": "HSE06 supercell at one k-point, with the atoms held where r²SCAN+rVV10 left them after a search in PBEsol, and corrected for its size", "program": "VASP 6.6.1, with our DFT code for the band gap and the permittivities, and pydefect 0.10.1 for the correction", "known_error": "Only two deep acceptors' levels were checked, which were 0.06 and 0.13 eV deeper than measured."}, "notes": ["Only the nearest neighbours are listed, so longer bonds may be left out.", "A shallow level's depth isn't the hybrid's own, since the model takes its mass and permittivity from the study in r²SCAN."], "caution": "Some of these results are doubtful; see the notes after them.", "values": {"host_band_gap_eV": 0.47, "stable_charges": [0, -1], "transition_levels": [{"charges": "0/-1", "above_valence_band_eV": 0.02, "below_conduction_band_eV": 0.45, "kind": "shallow acceptor"}]}, "structure": {"cell": {"a": 6.024, "c": 11.69}, "sites": [["Cd", "2a", 0, 0, 0], ["In", "4d", 0, 0.5, 0.25], ["Ge", "2b", 0, 0, 0.5], ["As", "8i", 0.235, 0.235, 0.3811]], "relaxed_in": "r²SCAN+rVV10", "starting_structure": "a calculated one from the Alexandria database"}, "ground_state": {"method": "r²SCAN+rVV10", "program": "our DFT code", "energy_above_hull_meV_per_atom": 6, "magnetic_order": "none"}, "notes_on_the_results": {"notes": ["Charges from +1 to −1 were calculated, in a supercell of 48 atoms whose images lie 11.2 Å apart. There, at one mean-value k-point, away from Γ, VASP relaxed six defect structures with PBEsol, and then, with r²SCAN+rVV10, the best at each charge that the defect held. A relaxation stops, often at its first step in the second functional, once it is predicted to gain under 4 meV more in the first or 8 meV in the second, and that gain is counted. One that runs out of steps may have up to 50 meV left. The size correction (after Kumagai and Oba) uses a static permittivity of 15.4 to 15.5 by axis, from our DFT code's perturbation theory with r²SCAN. That functional gives this crystal a direct gap of only 0.16 eV, so the permittivity is a rough one, from a coarse k-mesh that avoids the points of high symmetry.", "VASP then ran HSE06 on two of the defect's structures and on the perfect cell, with the atoms held. Those are the states that were stable in r²SCAN or might become so, and the hybrid hasn't tested any other charge. The valence-band top is the perfect cell's highest level, moved by r²SCAN's step from its k-point to the true top, and the gap of 0.5 eV is HSE06's by our DFT code.", "As the Fermi level rises through the gap, the defect's charge goes from 0 to −1. (0/−1) is shallow: no deeper state of its hole was found, and a hydrogen-like model with a calculated band mass of 0.37 free-electron masses binds it by roughly 0.021 eV. No positive state was found to be stable in the gap.", "Counting from the valence-band top, the study from r²SCAN+rVV10's energies, in the same gap, has (0/−1) shallow, about 0.021 eV from the valence-band top by a hydrogen-like model.", "At a charge of −1, it has 4 As at 2.56 Å, where In had 4 As at 2.63 Å.", "In HSE06 some of the charge is in a band at a charge of 0, so that state is left out.", "These further numbers aren't settled. A state at a charge of 0 isn't counted, since some of the charge is in a band. If it is counted, then by HSE06's own states, at 0 and −1, (0/−1) lies 0.01 eV inside the valence band. The energy of so spread a hole depends on the cell. At its one k-point, the perfect crystal's highest filled level lies 0.28 eV below the valence-band top, and the hole gains up to 0.10 eV by exchange with itself.", "The remaining notes are on the crystal's structure and ground state.", "In r²SCAN+rVV10, a gap as narrow as this crystal's is often half the real one, or less."]}, "run_times": {"this_property": ["Our DFT code, r²SCAN single point, 2 runs (8 atoms): 11 s (75 k-points) and 14 s (200 k-points) on 4 vCPUs (AMD EPYC).", "Our DFT code, r²SCAN single point with band energies, 5 runs (8 atoms, 5×5×5 k-mesh): from 8 s (bands at 4 k-points) to 22 s (bands at 70 k-points) on 4 vCPUs (AMD EPYC), summing to 64 s.", "Our DFT code, HSE06 single point (8 atoms, 75 k-points): 41 s on 16 vCPUs (AMD EPYC).", "Our DFT code, HSE06 single point with band energies (8 atoms, 75 k-points, bands at 3 k-points): 69 s on 16 vCPUs (AMD EPYC).", "Our DFT code, r²SCAN DFPT permittivity and Born charges with their ground state (8 atoms, 75 k-points): 11 min on 4 vCPUs (AMD EPYC).", "Our DFT code, r²SCAN DFPT Γ-point phonons with their ground state (8 atoms, 75 k-points): 10 min on 16 vCPUs (AMD EPYC).", "pydefect, finite-size charge corrections, 6 runs: 2 s each on 4 vCPUs, summing to 12 s.", "Its runs, timed or not, include those on the perfect crystal, and the semilocal search for the defect's structures."]}}